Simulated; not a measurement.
{"formula": "KRhAs2O7", "space_group": "P-1", "property": "relaxed structure and formation energy", "method": {"name": "r²SCAN", "program": "dft", "known_error": "On oxides and halides in our tests, it missed measured formation enthalpies by 0.07 eV per atom and volumes by 1% on average. Its competing phases and elements may have used any of our builds. Put on one zero, their energies agreed within 0.13 meV per atom in nine of ten, but about one magnetic run in fifty ended in another state."}, "notes": ["A learned potential took the relaxation's first steps, and DFT finished it. No distortion of lower symmetry was looked for, except any that an order of spins or orbitals brings, so the crystal may be unstable against one.", "The hull is built from a list of measured and predicted phases of these elements, in the same method. Most of those were relaxed by a learned potential and then loosely by DFT, which in a few left the potential's cell as it was.", "In our tests the cohesive energies of 22 transition metals missed by 0.4 eV per atom on average, and a compound carries its elements' errors in proportion.", "A label such as K1 counts that element's sites, in the structure's order.", "The formation energy is relative to bcc K, fcc Rh, black As (not its usual form) and O₂ molecules.", "Our list of phases has no other structure of this formula, so none was compared.", "In our tests on compounds of Rh, Ir, Pd, Pt or Au with oxygen or a halogen, the gap in r²SCAN was typically 30 to 50% narrower than HSE06's, which may itself be too wide."], "values": {"formation_energy_eV_per_atom": -1.38, "energy_above_hull_meV_per_atom": 0, "cohesive_energy_eV_per_atom": 4.28, "band_gap_eV": 1.87, "gap_is_direct": false, "least_direct_gap_eV": 1.93, "density_g_per_cm3": 4.35, "volume_Å3_per_atom": 14.02, "magnetic_order": "none", "dimensions_of_bonding": 3, "is_polar": false, "nearest_neighbours_Å": {"As–O": 1.67, "Rh–O": 2.02, "K–O": 2.7}, "neighbours": {"K1": "10 O at 2.79 to 3.18 Å", "K2": "8 O (4 at 2.70 to 2.75 and 4 at 3.10 to 3.44 Å) [4 more O at 3.74 to 3.84 Å]", "Rh": "6 O (2 at 2.02 and 4 at 2.03 Å) [RhO₆ octahedron, angles 82 to 94°]", "As1 and As2": "4 O at 1.67 to 1.78 Å [AsO₄ tetrahedron, angles 102 to 120°]", "O1": "1 As at 1.69 Å, 1 Rh at 2.02 Å (As–O–Rh 127°) and 2 K at 2.70 and 3.18 Å", "O2, O4, O6 and O7": "1 As at 1.67 to 1.69 Å, 1 Rh at 2.02 to 2.03 Å (As–O–Rh 124 to 137°) and 1 K at 2.75 to 2.83 Å", "O3": "2 As at 1.77 and 1.78 Å (119° apart) and 1 K at 3.44 Å", "O5": "1 As at 1.68 Å, 1 Rh at 2.03 Å (As–O–Rh 126°) and 2 K at 3.08 and 3.10 Å"}, "shortest_distances_of_other_pairs_Å": {"K–As": 3.44, "K–Rh": 3.71}, "lowest_mixture_of_other_formulas": [{"formula": "RhAsO4", "space_group": "Fdd2", "share_of_atoms": 0.545, "formation_energy_eV_per_atom": -1.116, "structure_is_from": "our own calculations"}, {"formula": "KAsO3", "space_group": "Pbcn", "share_of_atoms": 0.455, "formation_energy_eV_per_atom": -1.671, "structure_is_from": "the Materials Project"}], "energy_above_that_mixture_meV_per_atom": -12}, "structure": {"cell": {"a": 6.348, "b": 6.446, "c": 8.158, "alpha": 96.04, "beta": 104.36, "gamma": 104.21}, "sites": [["K", "1a", 0, 0, 0], ["K", "1b", 0, 0, 0.5], ["Rh", "2i", 0.3755, 0.6954, 0.2242], ["As", "2i", 0.1738, 0.4604, 0.81], ["As", "2i", 0.4821, 0.249, 0.333], ["O", "2i", 0.0892, 0.7069, 0.2852], ["O", "2i", 0.1996, 0.6547, 0.9726], ["O", "2i", 0.2357, 0.6013, 0.6434], ["O", "2i", 0.3025, 0.3718, 0.219], ["O", "2i", 0.3307, 0.2844, 0.8391], ["O", "2i", 0.4319, 0.0134, 0.2034], ["O", "2i", 0.4358, 0.2312, 0.5257]], "relaxed_in": "r²SCAN", "before_relaxation": {"source": "a guess, made by putting other elements into another crystal's structure, and relaxing or resizing it with learned potentials", "space_group": "P-1", "cell": {"a": 6.35, "b": 6.442, "c": 8.217, "alpha": 96.05, "beta": 104.51, "gamma": 104.04}, "sites": [["K", "1a", 0, 0, 0], ["K", "1b", 0, 0, 0.5], ["Rh", "2i", 0.3765, 0.6939, 0.2242], ["As", "2i", 0.1722, 0.4629, 0.8107], ["As", "2i", 0.4841, 0.2496, 0.3349], ["O", "2i", 0.091, 0.702, 0.2866], ["O", "2i", 0.1993, 0.6569, 0.9733], ["O", "2i", 0.234, 0.6042, 0.6454], ["O", "2i", 0.3051, 0.3713, 0.219], ["O", "2i", 0.3288, 0.2857, 0.8381], ["O", "2i", 0.4322, 0.0124, 0.2079], ["O", "2i", 0.4368, 0.2357, 0.5266]]}}, "notes_on_the_results": {"notes": ["Through its 6 O, Rh shares corners with 6 As. Through its 4 O, each As shares corners with 3 Rh and 1 As (As–O–As 119°). That count leaves out K.", "The relaxed crystal is itself among the listed phases, one built by analogy with a form of KAlAs₂O₇.", "No moments survive from a start with parallel spins.", "The band gap is indirect, from the zone-boundary point k = (0.5, 0, 0) to Γ. The least direct gap lies at Γ. Here k is in the reciprocal axes of the conventional cell."]}, "run_times": {"relaxation_and_ground_state": ["The learned potential PET-MAD, first guess at the structure, which DFT may not use (22 atoms): 21 s on 4 vCPUs (Intel Xeon).", "r²SCAN single point, 2 runs (22 atoms): 20 s (40 k-points, spin-polarised) and 21 s (120 k-points) on 16 vCPUs (Intel Xeon).", "r²SCAN relaxation (22 atoms, 40 k-points, 7 steps): 12 s on 16 vCPUs (Intel Xeon).", "r²SCAN single point with band energies, 3 runs (22 atoms, 40 k-points): from 5 s (bands at 15 k-points) to 44 s (bands at 155 k-points) on 16 vCPUs, summing to 55 s.", "Together these used 30 vCPU-minutes."]}}